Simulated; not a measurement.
{"formula": "IrPt2", "space_group": "P-3m1", "property": "optical response and colour of a metal", "method": {"name": "r²SCAN", "program": "dft", "known_error": "In our tests on 21 metals, its reflectance near 633 nm missed the measured one by 4 percentage points in the median, but by 19 to 28 in copper, TiN and AuAl₂, and in an earlier test by 38 in VN."}, "notes": ["The spectrum is that of independent particles, without local fields or spin–orbit coupling. The free electrons' damping isn't calculated, but taken as 0.1 eV. The transitions between bands are smeared by 0.1 eV, and their lifetimes, which would smooth peaks and dips, are left out.", "A reflectance is a flat surface's at normal incidence, and the colour is that of its mirror reflection in daylight. They and ε are means over polarisations. The film is free-standing and has that mean ε, and the sunlight is AM1.5G. The sphere is far smaller than the wavelength, and a value for a range is a mean over photon energy.", "The lowest plasmon is taken as the first energy at which ε₁ rises through zero with an ε₂ under 2, or under 5 if that zero is sharp."], "structure": {"cell": {"a": 2.773, "c": 6.719}, "sites": [["Ir", "1a", 0, 0, 0], ["Pt", "2d", "1/3", "2/3", 0.3287]], "relaxed_in": "r²SCAN", "starting_structure": "a calculated one from the Alexandria database"}, "values": {"unscreened_plasma_energy_of_free_electrons_eV": 7.81, "least_unscreened_plasma_energy_over_polarisations_eV": 7.52, "polarisation_of_plasmon_and_onset": "none, as they are those of the mean ε", "lowest_plasmon_eV": null, "interband_onset_eV": null, "reflectance_percent": {"450 nm": 74, "550 nm": 76, "633 nm": 79, "650 nm": 80}, "permittivity_at_633_nm": {"ε1": -26, "ε2": 23}, "interband_ε2": {"0.5 eV": 217, "0.75 eV": 101, "1 eV": 63, "1.25 eV": 42, "1.5 eV": 34, "2 eV": 22, "3 eV": 12, "5 eV": 4.8}, "plasmonic_quality_−ε1/ε2_at_633_nm": 1.1, "colour_CIELAB": {"L*": 90, "a*": 1, "b*": 2, "C*": 2}, "sunlight_absorbed_by_an_opaque_piece_percent": 18, "daylight_through_a_10_nm_film_percent": 15, "width_of_hyperbolic_range_eV": 0.0, "absorption_of_a_small_sphere_in_water_um2_per_um3": {"400 to 700 nm": 9.4, "700 to 1350 nm": 1.5}, "mean_interband_ε2_from_800_to_2500_nm": 78}, "ground_state": {"method": "r²SCAN", "program": "dft", "energy_above_hull_meV_per_atom": 62, "magnetic_order": "none"}, "notes_on_the_results": {"notes": ["The free electrons' plasma energy is 7.81 eV (8.0 across c and 7.5 along c). The mean ε₁ first rises through zero at 6.80 eV, but with an ε₂ of 3.1 that is too damped to count as a plasmon. With such a loss a zero counts only if its width is under a fifth of its energy, and this one's width is 2.57 eV. The mean ε has no plasmon up to 24 eV.", "The mean ε₂ of the transitions between bands is already over 1 at 0.3 eV, the lowest energy that is looked at, so no onset is given.", "At 633 nm, depending on the polarisation, it reflects 78% across c and 81% along c, a contrast of 2 points by the unrounded values.", "The absorption of a small sphere of it in water has no strong, clear peak between 0.5 and 5 eV, but rises to 102 μm² per μm³ by 5 eV. The sphere's plasmon needs ε₁ near −3.5 and a small ε₂.", "From 6.78 eV to 6.84 eV, ε₁ is negative for one polarisation and positive for another. But to count as hyperbolic it has to be larger in size than ε₂ in both, and no such range is 0.05 eV wide. Within that stretch it comes nearest at 6.81 eV, where ε is 0.07 + 3.2i across c and −0.08 + 3.0i along c."]}, "run_times": {"this_property": ["r²SCAN single point with independent-particle optics (3 atoms, 1,701 k-points, 60 bands, k·p interpolation between the k-points): 42 s on 4 vCPUs (AMD EPYC)."]}}